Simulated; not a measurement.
{"formula": "Co2Mn0.75Nb0.25Ga", "space_group": "Fm-3m", "property": "random alloy", "of": {"alloy": "Co2Mn1-xNbxGa", "x": 0.25}, "method": {"name": "r²SCAN on a special quasirandom cell of 64 atoms, at 0 K and without the entropy of mixing", "program": "The DFT code, and icet 4.0 for the arrangement", "known_error": "We have no test on such alloys, and in our tests on eight alloys of two metals, the mixing energy missed the measured or fitted one by 17 meV per atom on average, and by 48 in Cu–Au."}, "notes": ["In our tests on metals, r²SCAN made strong magnets' moments 14% too large on average, and gave moments to many that have no magnetic order, which can also shift a mixing energy.", "The cell holds only 4 Nb atoms, so it is a rough stand-in for a random alloy.", "The distances are means over each shared site's 8 nearest atoms.", "r²SCAN puts the magnetic metals Cr, Fe and Co too low in energy beside many of their compounds, so one that has been made can seem unstable, most of all where that element is among its competing phases. In our tests, the formation energies of CoSb, Co₂P, Zr₂Co, HfCo₂, FeGe, FeSi and Cr₃Si lay about 0.1 to 0.2 eV per atom above measured ones, but those of Pt's alloys with Cr or Fe (CrPt₃, FePt, FePt₃ and Fe₃Pt) lay about as far below."], "structure": {"cell": {"a": 5.745}, "sites": [["Co", "8c", 0.25, 0.25, 0.25], [{"Mn": 0.75, "Nb": 0.25}, "4a", 0, 0, 0], ["Ga", "4b", 0.5, 0.5, 0.5]], "relaxed_in": "r²SCAN", "starting_structure": "one between the relaxed Co2MnGa and Co2NbGa, both begun in the structure of Co2MnGa, which is a calculated one from the Materials Project"}, "values": {"mixing_energy_meV_per_atom": -4.0, "interaction_parameter_eV_per_shared_site": -0.086, "formation_energy_eV_per_atom": -0.257, "net_spin_moment_μB_per_atom": 0.92, "mean_sizes_of_spin_moments_in_atomic_spheres_μB": {"Co": 0.87, "Mn": 3.12, "Nb": 0.24, "Ga": 0.06}, "density_g_per_cm3": 8.83, "volume_Å3_per_atom": 11.85, "volume_above_vegards_law_percent": 0.3, "mean_nearest_neighbour_distances_Å": {"Co–Mn": 2.48, "Co–Nb": 2.5}}, "ground_state": {"method": "r²SCAN", "program": "dft", "energy_above_hull_meV_per_atom": 0}, "notes_on_the_results": {"notes": ["The mixing energy takes the end members on the cell's own k-points, and would be −4.0 meV per atom with them on their usual meshes. In our tests on small cells of metals, the k-points left errors of up to 4 meV per atom in the mixing energy.", "The cell's spins were started in the ferromagnetic order that was found for Co2MnGa, but any on Nb as they lie in Co2NbGa. No other start was tried, so a lower state may exist, and a real alloy's spins may be disordered. The mixing energy is taken from each end member's own lowest state, which for Co2NbGa is ferromagnetic.", "Of its spins, 4 of the 4 on Nb ended against the net moment, and none had turned over.", "The structure is the supercell's average, in Co2MnGa's symmetry, and the atoms lie up to 0.07 Å from its sites. A learned potential took the relaxation's first steps, and DFT finished it.", "The formation energy is relative to ferromagnetic fcc Co (lower in r²SCAN than its usual form), antiferromagnetic δ-Mn (lower in r²SCAN than its usual form), bcc Nb and α-Ga."]}, "run_times": {"this_property": ["r²SCAN single point, 10 runs: from 3 s (4 atoms, 6×6×6 k-mesh, spin-polarised) to 5.2 min (16 atoms, 1,728 k-points, spin-polarised) on 4 vCPUs, summing to 7.9 min.", "r²SCAN relaxation, 7 runs (spin-polarised): from 9 s (4 atoms, 9×9×9 k-mesh, 5 steps) to 44 s (16 atoms, 210 k-points, 7 steps) on 4 vCPUs, summing to 2.9 min.", "r²SCAN relaxation, 2 runs (spin-polarised, 4 steps): 6 s (4 atoms, 17×17×17 k-mesh) and 14 s (8 atoms, 3,456 k-points) on 16 vCPUs (AMD EPYC).", "r²SCAN relaxation (8 atoms, 3,456 k-points, spin-polarised, 4 steps): 4 s on one H100 GPU.", "r²SCAN single point, 3 runs (spin-polarised, light settings): from 18 s (4 atoms, 1,024 k-points) to 2.1 min (8 atoms, 512 k-points) on 4 vCPUs, summing to 3.4 min.", "r²SCAN single point with band energies (4 atoms, 6,912 k-points, bands at 145 k-points, spin-polarised): 27 s on 4 vCPUs (Intel Xeon Platinum 8375C).", "The learned potential PET-OMat, first guess at the structure, which DFT may not use (4 atoms): 8 s on 4 vCPUs (Intel Xeon).", "r²SCAN single point, 12 runs: from 5 s (4 atoms, 1,024 k-points, light settings) to 41 s (8 atoms, 864 k-points, spin-polarised) on 4 vCPUs (AMD EPYC), summing to 2.9 min.", "r²SCAN single point, 3 runs (spin-polarised): from 12 s (16 atoms, 256 k-points, light settings) to 10 min (64 atoms, 5×5×5 k-mesh) on 16 vCPUs (AMD EPYC), summing to 11 min.", "r²SCAN relaxation (4 atoms, 9×9×9 k-mesh, spin-polarised, 5 steps): 10 s on 4 vCPUs (AMD EPYC).", "r²SCAN relaxation, 6 runs (spin-polarised): from 10 s (4 atoms, 16×16×16 k-mesh, 4 steps) to 12 min (64 atoms, 4×4×4 k-mesh, 4 steps) on 16 vCPUs (AMD EPYC), summing to 13 min.", "r²SCAN single point with band energies, 2 runs (4 atoms, 16×16×16 k-mesh, spin-polarised): 13 s (bands at 5 k-points) and 20 s (bands at 145 k-points) on 4 vCPUs (AMD EPYC).", "The learned potential PET-OMat, relaxations of the shaken end members, with the choice of their supercell (64 atoms): 13 s on 4 vCPUs (Intel Xeon).", "icet and the learned potential PET-OMat, search for a special quasirandom structure, and its relaxation to start DFT from (64 atoms): 17 s on 4 vCPUs (Intel Xeon).", "Together these used 7.7 vCPU-hours and 4 s of an H100.", "Its runs, timed or not, include those on its pure end members."]}}